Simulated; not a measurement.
{"formula": "NiO", "space_group": "Fm-3m", "property": "the gap in a hybrid made for molecules, with unscreened exchange at long range", "method": {"name": "a long-range corrected hybrid, starting from the crystal as relaxed in r²SCAN+U (U = 2.4 eV on Ni)", "program": "dft", "settings": {"hybrid": "LC-wPBE"}, "run_in": "LC-ωPBE", "as_run": ["The DFT code calculated the crystal as relaxed in r²SCAN+U, with no atom moved and in its magnetic order, in LC-ωPBE, which has no exact exchange at short range and 100% at long range, on PBE."], "in_general": "CAM-B3LYP (Yanai et al., 2004) and LC-ωPBE (Vydrov and Scuseria, 2006) lack a crystal's screening. Spin–orbit coupling and zero-point motion are left out. Allowing for those, in our tests CAM-B3LYP's gaps were 1 to 3 eV too wide in semiconductors and main-group oxides, and LC-ωPBE's 4 to 5, reaching 5 and 7 with partly filled d shells. CAM-B3LYP was within about 1 eV in alkali halides and alkaline-earth fluorides. The DFT code gives the levels and the moments. Our own scripts find the band edges, taking levels between the k-mesh's points from a like hybrid of shorter range."}, "notes": ["The DFT code calculated the crystal as relaxed in r²SCAN+U, with no atom moved and in its magnetic order, in LC-ωPBE, which has no exact exchange at short range and 100% at long range, on PBE."], "values": {"band_gap_by_LC-ωPBE_in_eV": 9.64}, "structure": {"cell": {"a": 4.183}, "sites": [["Ni", "4a", 0, 0, 0], ["O", "4b", 0.5, 0.5, 0.5]], "relaxed_in": "r²SCAN+U (U = 2.4 eV on Ni)", "starting_structure": "a measured one from the Crystallography Open Database"}, "notes_on_the_results": {"notes": ["Band gap (LC-ωPBE): 9.64 eV, indirect. The least direct gap is 10.13 eV. That is in the zone of the magnetic cell, which is twice as large as the crystal's primitive cell and folds its bands. r²SCAN+U's own gap is 3.44 eV, and its least direct gap is 3.86 eV.", "Moments in LC-ωPBE: Ni 1.68 (1.66 before) μB, with a net moment of 0.00 μB per formula unit."]}, "run_times": {"this_calculation": ["LC-ωPBE single point (4 atoms, 196 k-points, spin-polarised): 15 s on 16 vCPUs (Intel Xeon).", "The DFT code, double-range-separated hybrid single point with band energies (4 atoms, 196 k-points, bands at 6 k-points, spin-polarised): 26 s on 16 vCPUs (AMD EPYC).", "Together these used 11 vCPU-minutes."]}}